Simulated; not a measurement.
{"formula": "Ta2Nb2Tc", "space_group": "I4/mmm", "property": "electric field gradients and quadrupole couplings", "method": {"name": "r²SCAN", "program": "dft", "known_error": "In our tests on 74 crystals, 83 quadrupole couplings of various elements lay typically 10% from the measured ones, and within 25% four times in five, though small ones can be far off."}, "notes": ["The gradients are for atoms at rest. Vzz is the tensor's principal value of largest size. A coupling is the size of eQVzz/h, for the isotope's tabulated quadrupole moment Q (Stone, IAEA, INDC(NDS)-0833, 2021).", "Spin–orbit coupling is left out, which can move the gradients at and beside Ta. In our tests it moved some heavy elements' by next to nothing, and Bi's in Bi₂Se₃ by over half."], "caution": "Some of these results are doubtful; see the notes after them.", "values": {"sites": {"Ta": {"Vzz_1e21_V_per_m2": null}, "Nb": {"Vzz_1e21_V_per_m2": 2.34, "asymmetry": 0.0, "Vzz_axis": "along c", "isotope": "93Nb", "quadrupole_coupling_size_MHz": 18.1, "highest_NQR_line_MHz": 3.02}, "Tc": {"Vzz_1e21_V_per_m2": -3.99, "asymmetry": 0.0, "isotope": "99Tc", "quadrupole_coupling_size_MHz": 12.4, "highest_NQR_line_MHz": 2.07}}}, "structure": {"cell": {"a": 3.221, "c": 16.485}, "sites": [["Ta", "4e", 0, 0, 0.4053], ["Nb", "4e", 0, 0, 0.2004], ["Tc", "2a", 0, 0, 0]], "relaxed_in": "r²SCAN", "starting_structure": "a calculated one from the Alexandria database"}, "ground_state": {"method": "r²SCAN", "program": "dft", "energy_above_hull_meV_per_atom": 16, "magnetic_order": "none"}, "notes_on_the_results": {"notes": ["In 10²¹ V/m², Vzz comes out as −0.24 (asymmetry 0.00) at Ta. That isn't given as a value, since it changes much with the k-points.", "By Löwdin's projections, Nb's d orbitals hold 4.44 electrons, and dxy + dx²−y² − (dxz + dyz)/2 − dz² is +0.03, with z along the axis of Vzz. These counts move charge from anions to cations, so they compare only between sites with like neighbours, and to about 0.03 electron. A positive imbalance makes Vzz more positive, but uneven p orbitals, which aren't counted, often outweigh it.", "At Tc, a coarser mesh of k-points may change the gradient by up to a quarter, or by 0.04 × 10²¹ V/m² where it is small."]}, "run_times": {"this_property": ["r²SCAN single point with electric field gradients (5 atoms, 5,400 k-points): 8 s on 16 vCPUs (AMD EPYC).", "r²SCAN single point with electric field gradients (5 atoms, 2,304 k-points): 12 s on 4 vCPUs (AMD EPYC).", "r²SCAN single point (5 atoms, 1,125 k-points): 8 s on 4 vCPUs (AMD EPYC).", "Together these used 3.5 vCPU-minutes."]}}